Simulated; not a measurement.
{"formula": "FeCoGaAl", "space_group": "Pmmm", "property": "magnetic ordering temperature, exchange couplings and magnons", "method": {"name": "r²SCAN linear response, with a classical Monte Carlo", "program": "The DFT code and UppASD 6.0.2"}, "notes": ["The spins are turned slightly, with all the electrons free to relax, and the energy is mapped on E = −Σ J e·e over pairs of unit vectors, so a positive J favours parallel spins.", "The Curie–Weiss temperature is much rougher than an ordering temperature, and can have the wrong sign where couplings compete.", "A coupling's neighbours are the number of such pairs that an atom of its first site has, on average.", "The remaining notes are on the crystal's structure and ground state.", "r²SCAN puts the magnetic metals Cr, Fe and Co too low in energy beside many of their compounds, so one that has been made can seem unstable, most of all where that element is among its competing phases.", "r²SCAN can give a metal moments that are too large, or that the real one lacks, and can choose the wrong order."], "caution": "Some of these results are doubtful; see the notes after them.", "structure": {"cell": {"a": 2.943, "b": 4.062, "c": 4.007}, "sites": [["Fe", "1a", 0, 0, 0], ["Co", "1g", 0, 0.5, 0.5], ["Ga", "1f", 0.5, 0.5, 0], ["Al", "1d", 0.5, 0, 0.5]], "relaxed_in": "r²SCAN", "starting_structure": "a calculated one from the Alexandria database"}, "values": {"curie_temperature_K": 597, "mean_field_temperature_K": 767, "curie_weiss_temperature_K": -816, "model_keeps_the_order": true, "magnon_bandwidth_meV": 564, "spin_wave_stiffness_meV_Å2": 1750, "exchange_stiffness_pJ_per_m": 12, "mean_spins_with_what_they_induce_μB": {"Fe": 1.67, "Co": 0.87}, "chief_couplings": [{"pair": "Fe–Co", "distance_Å": 2.85, "neighbours": 4, "spins": "opposed", "J_meV": -29.3}, {"pair": "Fe–Co", "distance_Å": 4.1, "neighbours": 8, "spins": "opposed", "J_meV": -12.1}, {"pair": "Fe–Fe", "distance_Å": 2.94, "neighbours": 2, "spins": "parallel", "J_meV": 2.9}, {"pair": "Fe–Fe", "distance_Å": 4.01, "neighbours": 2, "spins": "parallel", "J_meV": -6.5}, {"pair": "Fe–Fe", "distance_Å": 4.06, "neighbours": 2, "spins": "parallel", "J_meV": -16.9}, {"pair": "Fe–Fe", "distance_Å": 5.02, "neighbours": 4, "spins": "parallel", "J_meV": 8.9}, {"pair": "Fe–Fe", "distance_Å": 5.71, "neighbours": 4, "spins": "parallel", "J_meV": -13.8}, {"pair": "Co–Co", "distance_Å": 2.94, "neighbours": 2, "spins": "parallel", "J_meV": 3.5}, {"pair": "Co–Co", "distance_Å": 4.01, "neighbours": 2, "spins": "parallel", "J_meV": -8.5}, {"pair": "Co–Co", "distance_Å": 5.89, "neighbours": 2, "spins": "parallel", "J_meV": 6.9}]}, "ground_state": {"method": "r²SCAN", "program": "dft", "energy_above_hull_meV_per_atom": 119, "magnetic_order": "ferrimagnetic"}, "notes_on_the_results": {"notes": ["In this calculation it is a metal.", "All of one atom's couplings add up to: Fe +195, Co +201 meV. In such a sum each counts as positive where it favours this order. The model fades them out between 12 and 24 Å, and each sum is of the faded ones, though the chief couplings are given whole. In the model, parallel spins lie 224 meV per spin above this order, with the structure held.", "In the model this order is stable against every small turn, so no spiral, canting or other order lies lower.", "Pairs with the small moments of Co carry 72% of the couplings. Such moments change their size as they turn, which the model leaves out, so the temperatures are rough. Couplings that oppose this order cancel 39% of those that favour it. The Monte Carlo's figure is sensitive to errors in that share. In a ferrimagnet the Curie–Weiss temperature describes only the susceptibility far above the transition, and says little about the transition itself.", "The magnons are from linear spin-wave theory without anisotropy. Their stiffness is the geometric mean of three principal values that run from 860 to 4800 meV Å². The higher magnons would be broadened by the electrons' spin flips.", "The response is on a k-mesh of 1,728 points, with a smearing of 0.1 eV.", "A metal's distant couplings converge slowly. In our test on 142 metals of up to 16 atoms, by the force theorem, a k-mesh 1.5 times as fine, with the couplings faded out by 36 Å, changed the mean-field temperature by a median 1%. It changed those stiffnesses and magnon speeds that we would give as values by a median 3%, and one in ten by over 14%, and it reversed the order's stability against small turns in 9 of the metals."]}, "run_times": {"this_property": ["r²SCAN single point (4 atoms, 300 k-points, spin-polarised, light settings): 6 s on 4 vCPUs (AMD EPYC).", "r²SCAN single point with exchange couplings (4 atoms, 1,728 k-points, spin-polarised): 16 min on 4 vCPUs (Intel Xeon).", "UppASD, classical Heisenberg Monte Carlo temperature scan with the model's ground state and spin waves (2 spins and 2,436 couplings per cell, supercells of some thousands of spins): 7.7 min on 4 vCPUs (AMD EPYC).", "Together these used 95 vCPU-minutes."]}}